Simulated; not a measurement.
{"formula": "Cs5RbF6", "space_group": "C2/m", "property": "electric field gradients and quadrupole couplings", "method": {"name": "r²SCAN", "program": "dft", "known_error": "In our tests on 74 crystals, 83 quadrupole couplings of various elements lay typically 10% from the measured ones, and within 25% four times in five, though small ones can be far off."}, "notes": ["The gradients are for atoms at rest. Vzz is the tensor's principal value of largest size. A coupling is the size of eQVzz/h, for the isotope's tabulated quadrupole moment Q (Stone, IAEA, INDC(NDS)-0833, 2021). A site's number counts its element's sites in the structure's order.", "The remaining notes are on the crystal's structure and ground state.", "The gap of a halide in r²SCAN is typically 25 to 35% too narrow, by our tests."], "values": {"sites": {"Cs1": {"Vzz_1e21_V_per_m2": -4.43, "asymmetry": 0.59, "isotope": "133Cs", "quadrupole_coupling_size_MHz": 0.368, "highest_NQR_line_MHz": 0.076}, "Cs2": {"Vzz_1e21_V_per_m2": -2.5, "asymmetry": 0.51, "isotope": "133Cs", "quadrupole_coupling_size_MHz": 0.207, "highest_NQR_line_MHz": 0.043}, "Cs3": {"Vzz_1e21_V_per_m2": 2.37, "asymmetry": 0.03, "isotope": "133Cs", "quadrupole_coupling_size_MHz": 0.197, "highest_NQR_line_MHz": 0.042}, "Rb": {"Vzz_1e21_V_per_m2": -0.26, "asymmetry": 0.53, "Vzz_axis": "at 51° to its shortest bond (to F)", "isotope": "87Rb", "quadrupole_coupling_size_MHz": 0.849, "highest_NQR_line_MHz": 0.444}, "F1": {"Vzz_1e21_V_per_m2": 0.47, "asymmetry": 0.23}, "F2": {"Vzz_1e21_V_per_m2": 0.47, "asymmetry": 0.12}}}, "structure": {"cell": {"a": 7.291, "b": 12.625, "c": 7.285, "beta": 109.5}, "sites": [["Cs", "2a", 0, 0, 0], ["Cs", "4g", 0, 0.3328, 0], ["Cs", "4h", 0, 0.1666, 0.5], ["Rb", "2d", 0, 0.5, 0.5], ["F", "4i", 0.2604, 0, 0.7447], ["F", "8j", 0.2418, 0.3394, 0.7437]], "relaxed_in": "r²SCAN", "starting_structure": "a calculated one from the Alexandria database"}, "ground_state": {"method": "r²SCAN", "program": "dft", "energy_above_hull_meV_per_atom": 4, "magnetic_order": "none"}, "run_times": {"this_property": ["r²SCAN single point with electric field gradients (12 atoms, 5×5×5 k-mesh): 38 s on 4 vCPUs (Intel Xeon)."]}}